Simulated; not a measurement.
{"formula": "Hf3GeO8", "space_group": "P-43m", "property": "point defect", "of": {"defect": "N on O's site", "site": ["O", "4e", 0.2043, 0.2043, 0.2043]}, "method": {"name": "r²SCAN supercell at one k-point, searched from several starting structures in PBEsol, relaxed in VASP, given its energies by single points in our DFT code, corrected for its size, and set against HSE06's band edges", "program": "VASP 6.6.1 for the supercells' structures, with our DFT code for their energies, our DFT code for the band edges and the permittivity, and pydefect 0.10.1 for the correction", "known_error": "Twenty-four acceptors' levels were 0.26 eV from measured ones on average, and mostly too deep; formation energies were 0.5 eV off for Schottky and Frenkel pairs, nearly all in halides, and a like calculation of neutral oxygen vacancies was 0.8 eV off. All those tests but the oxygen vacancies' had VASP's energies for the supercells, and not our DFT code's. The cells weren't relaxed again in our DFT code, which would usually change the energies only slightly. A capture's relaxation and emission peak are more sensitive to that."}, "notes": ["The remaining notes are on the crystal's structure and ground state.", "The gap in r²SCAN is typically 20 to 30% too narrow, by our tests."], "caution": "Some of these results are doubtful; see the notes after them.", "values": {"host_band_gap_eV": 6.1, "stable_charges": null, "transition_levels": [{"charges": "+3/+2", "above_valence_band_eV": null, "below_conduction_band_eV": null}, {"charges": "+2/+1", "above_valence_band_eV": null, "below_conduction_band_eV": null}, {"charges": "+1/-1", "above_valence_band_eV": null, "below_conduction_band_eV": null}], "formation_energy_with_fermi_level_at_valence_band_top_eV": {"+3": null, "+2": 0.2, "+1": null, "0": 3.42, "-1": 5.04}, "formation_energy_with_fermi_level_in_mid_gap_eV": 1.99, "growth_for_these_energies": {"favours_the_defect": "most", "chemical_potentials_from_elements_at_0_K_eV": {"N": -1.03, "O": -2.78}, "in_equilibrium_with": ["the phases into which the crystal would decompose, in its place", "elemental Ge", "N₂ gas at 1000 K and 1 bar", "solid HfO₂ from the Materials Project", "solid HfGeO₄ from the Materials Project"]}, "unpaired_electrons": {"+3": null, "+2": 1, "+1": null, "-1": 0}, "capture_of_a_carrier": {"charge_before": 0, "captures": "electron", "zero_phonon_line_eV": 4.49, "relaxation_energy_eV": 1.17, "mean_phonon_energy_meV": 56, "huang_rhys_factor": null, "classical_barrier_to_nonradiative_capture_eV": null, "emission_peak_if_radiative_eV": 3.32, "emission_width_at_300_K_eV": 0.68}}, "structure": {"cell": {"a": 5.036}, "sites": [["Hf", "3c", 0, 0.5, 0.5], ["Ge", "1a", 0, 0, 0], ["O", "4e", 0.2043, 0.2043, 0.2043], ["O", "4e", 0.6997, 0.6997, 0.6997]], "relaxed_in": "r²SCAN", "starting_structure": "a calculated one from the Alexandria database"}, "ground_state": {"method": "r²SCAN", "program": "our DFT code", "energy_above_hull_meV_per_atom": 13, "magnetic_order": "none"}, "notes_on_the_results": {"notes": ["Charges from +3 to −1 were calculated, in a supercell of 96 atoms whose images lie 10.1 Å apart. There, at one mean-value k-point, away from Γ, VASP relaxed 19 defect structures with PBEsol, and then, with r²SCAN, the best at each charge that the defect held. A relaxation stops, often at its first step in the second functional, once it is predicted to gain under 4 meV more in the first or 8 meV in the second, and that gain is counted. One that runs out of steps may have up to 50 meV left. The size correction (after Kumagai and Oba) uses a static permittivity of 19.7. Of two sites it is on the one that is lowest at a charge of −1, by 0.71 eV in PBEsol. Its other charges were started only there, and on another site its levels may differ.", "Aligned by the mean electrostatic potential, HSE06's valence-band top lies 0.74 eV below r²SCAN's, and its conduction-band bottom 0.50 eV above r²SCAN's, whose gap is 4.86 eV with the supercell's settings. These values leave out spin–orbit coupling, which hardly changes the ground state's gap. Unless it is said below, a deep level stays put while those edges move, so its depth changes by that edge's shift.", "The formation energies and levels are from single points in our DFT code with r²SCAN, at the same k-point, on the structures that VASP relaxed: the perfect cell's and the defect's at charges of +3, +2, +1, 0 and −1. The elements' energies are our DFT code's too, as the chemical potentials are. The structures, the spins, the orbitals that decide which states count and the relaxation that follows a capture are VASP's. So are r²SCAN's own gap and band edges above, and the energy by which the perfect crystal traps a carrier, which therefore compares only roughly with the energies here.", "A charge between +1 and −1 may be stable too.", "At a charge of −1, it has 1 Ge at 1.79 Å and 3 Hf at 2.24 Å, where O had 1 Ge at 1.78 Å and 3 Hf at 2.34 Å. At a charge of +1, it has 1 O at 1.47 Å, 1 Ge at 1.84 Å and 3 Hf at 2.18 to 2.54 Å, where O had 1 Ge at 1.78 Å and 3 Hf at 2.34 Å, and one O atom has moved 1.4 Å towards the defect's site. At a charge of +2, with one unpaired electron and 62% of the atoms' spin on one N, it has 1 O at 1.37 Å, 1 Ge at 1.91 Å and 1 Hf at 2.29 Å, where O had 1 Ge at 1.78 Å and 3 Hf at 2.34 Å (of which 2 Hf are now 2.66 Å away), and one O atom has moved 1.6 Å towards the defect's site. At a charge of +3, it has 1 O at 1.34 Å and 1 Hf at 2.22 Å, where O had 1 Ge at 1.78 Å and 3 Hf at 2.34 Å (of which 2 Hf are now 2.90 to 3.16 Å away and 1 Ge is now 1.99 Å away), and lies 0.8 Å off the site, and one O atom has moved 1.6 Å towards the defect's site.", "These energies put the crystal 13 meV per atom above its competing phases of other formulas, which is within the functional's error, so it is taken as level with them, which narrows the chemical potentials' range or fixes them.", "At a charge of 0 the defect can capture an electron from the conduction-band bottom, which frees 4.49 eV. The atoms then move, by 2.7 amu^½ Å in mass-weighted distance, and give 1.17 eV to phonons, so the emission peaks at 3.32 eV. Of that relaxation, 0.32 eV is the correction for the cell's size, mostly for the ions' polarisation beyond it. The motion and its forces are only those within the cell. By the forces that set off that motion, the phonons' mean energy is 56 meV. That makes the band 0.60 eV wide at half its height in the cold, and 0.68 eV at 300 K. The classical barrier to capture and the Huang–Rhys factor are too sensitive to the small forces that were left on the initial structure to be given. Any error in HSE06's gap passes into these energies. This capture is at the level (0/−1), 1.62 eV above the valence-band top and 4.49 eV below the conduction-band bottom. That isn't among the levels above, since the state at a charge of 0 didn't come out stable. In that state, with one unpaired electron and 60% of the atoms' spin on one N, it has 1 Ge at 1.83 Å and 3 Hf at 2.35 to 2.38 Å, where O had 1 Ge at 1.78 Å and 3 Hf at 2.34 Å. Stiff modes rule the phonons' mean energy, so a Huang–Rhys factor made from it would be a lower bound. The electron is taken from its band's edge, though by this method it first traps itself in this crystal, by 0.31 eV, which would lower the zero-phonon line by as much. In our tests in GaN, this method's emission peaks were 0.15 to 0.9 eV too low.", "N₂ and O₂ are taken as no richer than at 1000 K and 1 bar, and all else is at 0 K. With the Fermi level near enough to the valence-band top, or less than 1.06 eV below the conduction-band bottom, its energy is below zero, so it would form until it had pushed the Fermi level back.", "Only the nearest neighbours are listed, so longer bonds may be left out. HSE06 often makes so wide a gap too narrow, by a few tenths of an eV or, in the widest, by over 2 eV, so levels may lie further from one edge or both than is given, and one just inside the true gap may be missed. The edges' error also passes into the formation energies of charged states, and of those with a shallow or localised carrier.", "Another form of this crystal is 1 meV per atom lower, so this one may be unstable to a distortion that this supercell can't hold.", "With two or more holes, this defect may have a lower structure than the search found, since the atoms around it can then bond or move in more ways than were tried. So the values that this is likeliest to change aren't given, and the others are for the structures that were found."]}, "run_times": {"this_property": ["Our DFT code, r²SCAN single point, 7 runs: from 7 s (12 atoms, 5×5×5 k-mesh) to 2.4 min (96 atoms, 1 k-point, spin-polarised) on 4 vCPUs, summing to 10 min.", "Our DFT code, HSE06 single point with band energies (12 atoms, 54 k-points, bands at 1 k-point): 20 s on 16 vCPUs (AMD EPYC).", "Our DFT code, r²SCAN single point with band energies (12 atoms, 128 k-points, bands at 4 k-points): 7 s on 4 vCPUs (AMD EPYC).", "Our DFT code, r²SCAN DFPT Γ-point phonons, permittivity and Born charges with their ground state (12 atoms, 5×5×5 k-mesh, further k-points of its own for the field's response): 22 s on 16 vCPUs (AMD EPYC).", "pydefect, finite-size charge corrections, 22 runs: 2 to 4 s each on 4 vCPUs, summing to 57 s.", "Its runs, timed or not, include those on the perfect crystal, and any on an element, but not those behind its hull of competing phases."]}}